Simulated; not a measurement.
{"formula": "CaTiBi3", "space_group": "Pbcm", "property": "relaxed structure and formation energy", "method": {"name": "r²SCAN+rVV10", "program": "our DFT code", "known_error": "On compounds with a large volume per atom in our tests, it missed measured formation enthalpies by 0.06 eV per atom and volumes by 1.7% on average. Its competing phases and elements may have used any of our builds. Put on one zero, their energies agreed within 0.13 meV per atom in nine of ten, but about one magnetic run in fifty ended in another state."}, "notes": ["A learned potential took the relaxation's first steps, and DFT finished it. No distortion of lower symmetry was looked for, except any that an order of spins or orbitals brings, so the crystal may be unstable against one.", "The hull is built from a list of measured and predicted phases of these elements, in the same method. Most of those were relaxed by a learned potential and then loosely by DFT, which in a few left the potential's cell as it was.", "In our tests the cohesive energies of 22 transition metals missed by 0.4 eV per atom on average, and a compound carries its elements' errors in proportion.", "Without spin–orbit coupling, which lowers free atoms of Tl, Pb, Bi and Po, the cohesive energy is too high.", "The states at the Fermi level are averaged over about 0.1 eV.", "A label such as Bi1 counts that element's sites, in the structure's order.", "Our list of phases has no other structure of this formula, so none was compared."], "caution": "Some of these results are doubtful; see the notes after them.", "values": {"formation_energy_eV_per_atom": -0.479, "energy_above_hull_meV_per_atom": 40, "cohesive_energy_eV_per_atom": 3.43, "band_gap_eV": 0.0, "states_at_fermi_level_per_eV_per_atom": 0.46, "unenhanced_sommerfeld_coefficient_mJ_per_K2_per_mol_of_atoms": 1.09, "density_g_per_cm3": 8.45, "volume_Å3_per_atom": 28.09, "magnetic_order": "antiferromagnetic", "kind_of_order_is_decided_in_this_method": true, "net_moment_μB_per_formula_unit": 0.0, "formation_energy_with_spin_orbit_eV_per_atom": -0.463, "band_gap_with_spin_orbit_eV": 0.0, "states_at_fermi_level_with_spin_orbit_per_eV_per_atom": null, "dimensions_of_bonding": 3, "is_polar": false, "nearest_neighbours_Å": {"Ti–Bi": 2.86, "Bi–Bi": 3.18, "Ca–Bi": 3.36}, "neighbours": {"Ca": "9 Bi at 3.36 to 3.48 Å", "Ti": "6 Bi (4 at 2.86 and 2 at 2.88 Å) and 2 Ti at 3.18 Å", "Bi1": "4 Bi (2 at 3.18 and 2 at 3.23 Å) and 4 Ca (2 at 3.43 and 2 at 3.44 Å)", "Bi2": "2 Ti at 2.86 Å (68° apart), 1 Bi at 3.32 Å and 4 Ca (1 at 3.39, 2 at 3.40 and 1 at 3.48 Å)", "Bi3": "4 Ti (2 at 2.86 and 2 at 2.88 Å), 1 Bi at 3.32 Å and 1 Ca at 3.36 Å"}, "shortest_distances_of_other_pairs_Å": {"Ca–Ti": 3.79}, "lowest_mixture_of_other_formulas": [{"formula": "CaTi3Bi4", "space_group": "Fmmm", "share_of_atoms": 0.533, "formation_energy_eV_per_atom": -0.492, "structure_is_from": "OQMD"}, {"formula": "CaBi2", "space_group": "Cmcm", "share_of_atoms": 0.4, "formation_energy_eV_per_atom": -0.641, "structure_is_from": "the Materials Project"}, {"formula": "Bi", "share_of_atoms": 0.067}], "energy_above_that_mixture_meV_per_atom": 40}, "structure": {"cell": {"a": 13.657, "b": 6.459, "c": 6.369}, "sites": [["Ca", "4d", 0.1883, 0.0173, 0.25], ["Ti", "4c", 0.5936, 0.25, 0], ["Bi", "4c", 0.9944, 0.25, 0], ["Bi", "4d", 0.2747, 0.5099, 0.25], ["Bi", "4d", 0.4297, 0.1145, 0.25]], "relaxed_in": "r²SCAN+rVV10", "before_relaxation": {"source": "a calculated one from the Alexandria database", "space_group": "Pbcm", "cell": {"a": 13.754, "b": 6.584, "c": 6.391}, "sites": [["Ca", "4d", 0.1892, 0.0153, 0.25], ["Ti", "4c", 0.5944, 0.25, 0], ["Bi", "4c", 0.9943, 0.25, 0], ["Bi", "4d", 0.2745, 0.5084, 0.25], ["Bi", "4d", 0.4308, 0.1128, 0.25]]}}, "notes_on_the_results": {"notes": ["The values with spin–orbit coupling rest on a further run, with no atom moved and the spins started along c. All the others leave it out. In our tests on six compounds, our DFT code and VASP differed by 0.01 eV per atom on average in the coupling's effect on the formation energy. Its states at the Fermi level have no value with spin–orbit coupling, since the further runs, on their own k-points, don't agree well enough with the ground state.", "The formation energy is relative to fcc Ca, ω-Ti (lower in r²SCAN+rVV10 than its usual form) and rhombohedral Bi.", "Only some starts reach its moments, and DFT often gives such a metal moments that the real one lacks, so this one's may not be real."]}, "run_times": {"relaxation_and_ground_state": ["The learned potential PET-MAD, first guess at the structure, which DFT may not use (20 atoms): 15 s on 4 vCPUs (Intel Xeon).", "Our DFT code, r²SCAN+rVV10 single point, 2 runs (20 atoms, 18 k-points, spin-polarised): 45 s to 1.9 min each on 4 vCPUs (Intel Xeon).", "Our DFT code, r²SCAN+rVV10 single point, 20 runs: from 11 s (20 atoms, 64 k-points, light settings) to 1.9 min (20 atoms, 168 k-points, spin-polarised) on 16 vCPUs, summing to 15 min.", "Our DFT code, r²SCAN+rVV10 relaxation, 4 runs (20 atoms, 64 k-points): from 57 s (7 steps) to 2.8 min (spin-polarised, 5 steps) on 16 vCPUs (Intel Xeon), summing to 6.5 min.", "Our DFT code, r²SCAN+rVV10 single point with band energies (20 atoms, 168 k-points, bands at 102 k-points, spin-polarised): 3.2 min on 16 vCPUs (Intel Xeon).", "Our DFT code, r²SCAN+rVV10 single point with density of states (20 atoms, 75 k-points, 600-point k-mesh for the density of states, spin-polarised): 2.3 min on 16 vCPUs (Intel Xeon).", "Our DFT code, r²SCAN+rVV10+SOC single point with density of states (20 atoms, 75 k-points, 600-point k-mesh for the density of states): 7.8 min on 16 vCPUs (Intel Xeon).", "Together these used 9.5 vCPU-hours."]}}